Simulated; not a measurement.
{"formula": "AlSb", "space_group": "P6_3mc", "property": "point defect", "of": {"defect": "Sb vacancy"}, "method": {"name": "DD-RSH-CAM supercell at one k-point, with the atoms held where r²SCAN+rVV10 left them after a search in PBEsol, and corrected for its size", "program": "Our DFT code for the hybrid's energies, with VASP 6.6.1 for the search and the defect's orbitals, our DFT code for the band gap and the permittivities, and pydefect 0.10.1 for the correction", "known_error": "Seven anion vacancies' levels were 0.2 eV from measured ones on average. Those checks against measurement, and any on this hybrid's levels in the notes, took its energies from VASP, and weren't repeated with our DFT code's, which are used here."}, "notes": ["Charges from +3 to −3 were calculated, in a supercell of 48 atoms whose images lie 11.2 Å apart. There, at one mean-value k-point, away from Γ, VASP relaxed 21 defect structures with PBEsol, and then, with r²SCAN+rVV10, the best at each charge that the defect held. A relaxation stops, often at its first step in the second functional, once it is predicted to gain under 4 meV more in the first or 8 meV in the second, and that gain is counted. One that runs out of steps may have up to 50 meV left. The size correction (after Kumagai and Oba) uses a static permittivity of 11.1 to 11.7 by axis.", "The remaining notes are on the crystal's structure and ground state.", "The gap in r²SCAN+rVV10 is typically 20 to 30% too narrow, by our tests.", "With spin–orbit coupling a gap in r²SCAN+rVV10 is usually too narrow, so it needn't be nearer the real one than the gap without."], "caution": "Some of these results are doubtful; see the notes after them.", "structure": {"cell": {"a": 4.339, "c": 7.156}, "sites": [["Al", "2b", "1/3", "2/3", 0], ["Sb", "2b", "1/3", "2/3", 0.3736]], "relaxed_in": "r²SCAN+rVV10", "starting_structure": "a calculated one from the Materials Project"}, "values": {"host_band_gap_eV": 1.7, "stable_charges": [1, -1, -3], "further_charges_may_be_stable": true, "transition_levels": [{"charges": "+1/-1", "above_valence_band_eV": 0.65, "below_conduction_band_eV": 1.05}, {"charges": "-1/-3", "above_valence_band_eV": 1.08, "below_conduction_band_eV": 0.62}]}, "ground_state": {"method": "r²SCAN+rVV10", "program": "our DFT code", "energy_above_hull_meV_per_atom": 7, "magnetic_order": "none"}, "notes_on_the_results": {"notes": ["VASP then ran DD-RSH-CAM on seven of the defect's structures and on the perfect cell, with the atoms held. Those are the states that were stable in r²SCAN or might become so, and the hybrid hasn't tested any other charge. The valence-band top is the perfect cell's highest level, moved by r²SCAN's step from its k-point to the true top, and the gap of 1.7 eV is DD-RSH-CAM's by our DFT code. These values leave out spin–orbit coupling, which narrows the ground state's gap by 0.22 eV. DD-RSH-CAM's share of exact exchange falls from 100% at short range to 10% at long range, which is the inverse of the crystal's electronic permittivity, and is half way between at 0.4 Å. Our DFT code then ran each of VASP's DD-RSH-CAM supercells again, with its own PAW files, starting from VASP's spins, and sought no other spin. The hybrid's energies and forces, the potentials for its size corrections and the perfect cell's levels are all our DFT code's. VASP's runs give only the shapes and heights of the defect's orbitals, which decide whether a state counts, and the atoms' shares of the spin.", "As the Fermi level rises through the gap, the defect's charge goes from +1 to −1, then −3. (+1/−1) lies 0.65 eV above the valence-band top and 1.05 eV below the conduction-band bottom. It takes more than one electron at once, but there the charge 0 lies 0.08 eV higher, so near that a negative U isn't shown. (−1/−3) lies 1.08 eV above the valence-band top and 0.62 eV below the conduction-band bottom. It takes more than one electron at once (negative U), and there the charge −2 lies 0.11 eV higher.", "Counting from the valence-band top, the study from r²SCAN+rVV10's energies, in HSE06's gap of 1.6 eV, has (+1/−1) at 0.57 eV; (−1/−3) at 1.00 eV. That puts (+1/−1) 1.07 eV and (−1/−3) 0.64 eV below HSE06's conduction-band bottom.", "At a charge of +1, its 4 nearest Al (at first 2.67 Å away) move by up to 0.4 Å outwards and 0.6 Å inwards. At a charge of −1, its 4 nearest Al (at first 2.67 Å away) move by 0.4 to 0.7 Å inwards. At a charge of −3, one Al atom nearby moves 2.2 Å, into the empty site, and then has 3 Al at 2.59 to 2.62 Å.", "At a charge of −3 it has in effect become Al on Sb's site beside a vacancy of Al. No barrier to that change was calculated, so a plain vacancy may persist, with other levels. Only the nearest neighbours are listed, so longer bonds may be left out.", "The study in r²SCAN has these doubts, which the hybrid hasn't tested. With the Fermi level at the conduction-band bottom, Al on Sb's site and a distant vacancy of Al together cost 0.6 eV less, so there this vacancy may turn into such a pair.", "The remaining notes are on the crystal's structure and ground state.", "The crystal lies 7 meV per atom above another structure of this formula, a measured one (COD 9008832) in space group F-43m."]}, "run_times": {"this_property": ["Our DFT code, r²SCAN DFPT permittivity and Born charges with their ground state (4 atoms, 245 k-points, 600-point k-mesh for the density and further k-points of its own for the field's response): 35 s on 4 vCPUs (AMD EPYC).", "Our DFT code, RPA@r²SCAN dielectric matrix at one q-point with its ground state (4 atoms, 2×2×2 k-mesh, 1,047 empty bands, 150 eV screening cutoff): 19 s on 16 vCPUs (Intel Xeon).", "Our DFT code, DD-RSH-CAM single point (4 atoms, 144 k-points): 11 s on 16 vCPUs (Intel Xeon).", "Our DFT code, DD-RSH-CAM's screened stand-in single point with band energies (4 atoms, 144 k-points, bands at 1 k-point): 21 s on 16 vCPUs (Intel Xeon).", "Our DFT code, r²SCAN single point, 2 runs (4 atoms): 5 s (108 k-points) and 6 s (486 k-points) on 4 vCPUs (AMD EPYC).", "Our DFT code, r²SCAN single point with band energies, 3 runs (4 atoms): from 5 s (108 k-points, bands at 23 k-points) to 9 s (196 k-points, bands at 4 k-points) on 4 vCPUs, summing to 22 s.", "Our DFT code, HSE06 single point with band energies (4 atoms, 144 k-points, bands at 1 k-point): 10 s on 16 vCPUs (AMD EPYC).", "Our DFT code, r²SCAN DFPT Γ-point phonons, permittivity and Born charges with their ground state (4 atoms, 245 k-points, 600-point k-mesh for the density and further k-points of its own for the field's response): 1.9 min on 4 vCPUs (Intel Xeon).", "pydefect, finite-size charge corrections, 36 runs: 2 to 4 s each on 4 vCPUs, summing to 84 s.", "Our DFT code, DD-RSH-CAM single point of a supercell, 8 runs (1 k-point): from 57 s (47 atoms) to 6.9 min (47 atoms, spin-polarised) on 4 vCPUs, summing to 24 min.", "Its runs, timed or not, include those on the perfect crystal, and the semilocal search for the defect's structures."]}}